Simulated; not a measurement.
{"formula": "Sc8C3OSe4", "space_group": "R-3m", "property": "orbital make-up of the electronic states", "method": {"name": "r²SCAN, with Löwdin's projections of the states", "program": "our DFT code", "known_error": "In our tests on 61 crystals, our DFT code and VASP agreed within 0.05 eV on a centre and 1 point on a share nine times in ten, but another choice of orbitals often changes a share by 10 to 60% of itself, and typically moves a centre by 0.1 eV, or by 0.3 for an early metal's d and 0.7 for a metal's p."}, "notes": ["Our DFT code projects the states on free atoms' orbitals, made orthogonal by Löwdin's method, and our own script averages over energy, so counts and shares are approximate.", "A shell's centre is the mean energy of the middle 80% of its filled states, over all its element's atoms, and its marks are the means around their 10% and 90% points. Its count includes its share of the bonds, so a formally empty shell has one too.", "What a shell has below the lowest energy that is counted, as in the 2s bands of N, O and F, is left out, so its count can be short.", "Energies are from the Fermi level, and states are counted down to −12 eV. A shell may have gaps between its marks, so its centre is a mean and needn't be a level. Weight in a distant band can pull a mark far out, and the centre too.", "Densities of states are of both spins, and are converged to about 5%, except beside narrow peaks and in dips. Those at the Fermi level are averaged over about 0.1 eV, so beside a steep edge they take in its tail.", "The rest of the states lies in shells that aren't named, such as most elements' outer s, or in no orbital, as between the atoms. Most metals' empty p shells aren't projected on, so their neighbours' counts and shares take in part of that weight.", "The d shell of Sc is wide enough to take in part of the neighbours' states, so its weight in the filled states and at the Fermi level can be too high.", "These states are calculated without spin–orbit coupling, which would split Se 4p."], "values": {"filled_shells": {"Sc 3d": {"electrons_per_atom": 1.7, "centre_eV": -3.21, "lower_mark_eV": -7.2, "upper_mark_eV": -0.8}, "C 2p": {"electrons_per_atom": 3.5, "centre_eV": -2.56, "lower_mark_eV": -3.8, "upper_mark_eV": -1.9}, "O 2p": {"electrons_per_atom": 5.0, "centre_eV": -5.92, "lower_mark_eV": -6.4, "upper_mark_eV": -4.7}, "Se 4p": {"electrons_per_atom": 4.7, "centre_eV": -4.38, "lower_mark_eV": -6.0, "upper_mark_eV": -2.4}}, "states_at_the_fermi_level_per_eV_per_atom": 0.29, "mean_states_per_eV_per_atom_in_ranges_from_the_fermi_level": {"−1.5 to 0 eV": 0.1, "−0.3 to 0 eV": 0.23, "0 to 0.3 eV": 0.38, "0 to 1.5 eV": 0.42}, "shares_at_the_fermi_level_percent": {"Sc 3d": 88, "Se 4p": 5, "C 2p": 3, "O 2p": 1, "the rest": 3}, "states_at_the_fermi_level_per_eV_per_atom_of_its_element": {"Sc 3d": 0.52, "C 2p": 0.049, "O 2p": 0.028, "Se 4p": 0.055}}, "structure": {"cell": {"a": 6.982, "c": 18.235}, "sites": [["Sc", "6c", 0, 0, 0.2337], ["Sc", "18h", 0.1624, 0.8376, 0.1008], ["C", "9d", 0.5, 0, 0.5], ["O", "3b", 0, 0, 0.5], ["Se", "3a", 0, 0, 0], ["Se", "9e", 0.5, 0, 0]], "relaxed_in": "r²SCAN", "starting_structure": "a calculated one from the Alexandria database"}, "ground_state": {"method": "r²SCAN", "program": "our DFT code", "energy_above_hull_meV_per_atom": 35, "magnetic_order": "none"}, "notes_on_the_results": {"notes": ["Within 1.5 eV of the Fermi level the density of states, per eV and atom and averaged over about 0.1 eV, is highest (0.72) at +1.30 eV. Within 1.5 eV of the Fermi level it is lowest (0.028) at −0.95 eV."]}, "run_times": {"this_property": ["Our DFT code, r²SCAN single point with density of states (16 atoms, 6×6×6 k-mesh, 12×12×12 k-mesh for the density of states): 28 s on 16 vCPUs (AMD EPYC)."]}}